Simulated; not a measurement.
{"formula": "CeN", "space_group": "Fm-3m", "property": "surface energy and work function", "of": {"face": "(1 1 1)", "termination": "half a plane of Ce, with N at 1.47 Å beneath it as cut"}, "method": {"name": "r²SCAN on a slab", "program": "dft", "known_error": "In our r²SCAN tests on four faces of Fe and Ni, work functions were 0.25 to 1.0 eV too low, and Fe's mean surface energy matched measurement; other magnets' are untested."}, "notes": ["The slab was started in the crystal's magnetic order, and no other was tried at the face.", "Its f electrons can settle in other orbitals than the crystal's, which isn't checked directly. In our tests that moved a metal's surface energy by about 0.1 J/m², and made an oxide's far too high.", "The surface stress is rough: in our test on one face of a metal, it went from 0.8 to 1.9 N/m with the mesh and the thickness.", "The moments are sizes, for each element's outermost atoms, however deep those lie. Each is within a sphere whose radius is about 0.4 of its atom's shortest bond, so a change in that bond at the face changes the value by that alone.", "The cut leaves half of one plane on each side, and a face that ends in a whole plane can have very different values.", "The cut breaks 44.7 Ce–Ce (3.59 Å) and 26.8 Ce–N (2.54 Å) bonds per nm², for the two new faces together.", "The slab is bare and stoichiometric. A learned potential (PET-OMat) chose its cut and starting positions, from which r²SCAN relaxed it. A reconstruction may have been missed, and no other thickness was tried.", "The remaining notes are on the crystal's structure and ground state.", "r²SCAN leaves the 4f electron of trivalent Ce at the Fermi level, which can make an insulator a metal. A partly filled 4f shell has several states in r²SCAN, and a calculation can end in one that is up to 0.1 eV per atom above the lowest.", "r²SCAN can give a metal moments that are too large, or that the real one lacks, and can choose the wrong order."], "caution": "Some of these results are doubtful; see the notes after them.", "structure": {"cell": {"a": 5.08}, "sites": [["Ce", "4a", 0, 0, 0], ["N", "4b", 0.5, 0.5, 0.5]], "relaxed_in": "r²SCAN", "starting_structure": "a measured one from the Crystallography Open Database", "slab": {"atoms": 20, "thickness_A": 14.7, "surface_cell": {"a": 3.59, "b": 6.22, "gamma": 90.0}}}, "values": {"surface_energy_J_per_m2": 1.65, "work_function_eV": 2.62, "tensile_surface_stress_averaged_over_directions_N_per_m": -0.5, "outer_atoms_move_out_from_slab_middle_A": {"Ce": -0.21}, "moment_within_spheres_of_topmost_atoms_μB": {"Ce": 0.76}, "their_moment_within_spheres_in_the_crystal_μB": {"Ce": 0.6}}, "ground_state": {"method": "r²SCAN", "program": "dft", "energy_above_hull_meV_per_atom": 0, "magnetic_order": "ferromagnetic", "kind_of_order_is_decided_in_this_method": false}, "notes_on_the_results": {"notes": ["Those differ slightly, which adds to the error of any difference between the runs, and can by itself fail a check.", "Another cut of this face gives 1.87 J/m², as the mean of its two sides.", "Another cut of this face gives 1.7 J/m².", "The remaining notes are on the crystal's structure and ground state.", "The magnetic order is undecided, since the lowest states are too close to rank with confidence."]}, "run_times": {"this_property": ["The learned potential PET-OMat, first guess at the structure, which DFT may not use (2 atoms): 11 s on 4 vCPUs (AMD EPYC).", "The learned potential PET-OMat, screening and relaxations of candidate slabs, 3 runs (at most 96 atoms): from 17 s (1 face) to 34 s (7 faces) on 16 vCPUs (AMD EPYC), summing to 68 s.", "r²SCAN relaxation in a fixed cell (12 atoms, 121 k-points, spin-polarised, cell with vacuum, 4 steps): 34 s on 4 vCPUs (Intel Xeon 6975P-C).", "r²SCAN relaxation in a fixed cell, 5 runs (spin-polarised, cell with vacuum): from 42 s (10 atoms, 121 k-points, 5 steps) to 3.2 min (28 atoms, 48 k-points, 6 steps) on 16 vCPUs (Intel Xeon), summing to 10 min.", "r²SCAN single point (12 atoms, 256 k-points, spin-polarised, cell with vacuum): 6.2 min on 4 vCPUs (Intel Xeon Platinum 8488C).", "r²SCAN single point, 4 runs (spin-polarised): from 53 s (2 atoms, 6,656 k-points) to 3.7 min (4 atoms, 3,256 k-points) on 4 vCPUs (Intel Xeon), summing to 8.6 min.", "r²SCAN single point, 6 runs (spin-polarised): from 40 s (10 atoms, 256 k-points, cell with vacuum) to 5.3 min (20 atoms, 144 k-points, cell with vacuum) on 16 vCPUs (Intel Xeon), summing to 13 min.", "Together these used 7.4 vCPU-hours.", "These runs were for 6 cuts of its faces together."]}}